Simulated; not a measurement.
{"formula": "Pd6PtAg", "space_group": "P4/mmm", "property": "electric field gradients and quadrupole couplings", "method": {"name": "r²SCAN", "program": "our DFT code", "known_error": "These runs use our DFT code's usual PAW data, as the ground state did."}, "notes": ["The gradients are for atoms at rest. Vzz is the tensor's principal value of largest size. A coupling is the size of eQVzz/h, for the isotope's tabulated quadrupole moment Q (Stone, IAEA, INDC(NDS)-0833, 2021). A site's number counts its element's sites in the structure's order.", "Spin–orbit coupling is left out, which can move the gradients at and beside Pt. In our tests it moved some heavy elements' by next to nothing, and Bi's in Bi₂Se₃ by over half.", "We haven't compared a gradient at Pt with measurement, so the known error doesn't cover it.", "The gradients are those of the magnetic state, whose order, uneven filling of the orbitals or slight distortion can give a site a gradient or an asymmetry that the structure's symmetry forbids. Where it makes a site's atoms differ, the largest is given. An NQR line leaves out the hyperfine field of that order, which would split it.", "The remaining notes are on the crystal's structure and ground state.", "The magnetic orders were compared without spin–orbit coupling, which is strong on Pt, and can change which is lowest."], "caution": "Some of these results are doubtful; see the notes after them.", "structure": {"cell": {"a": 3.931, "c": 7.894}, "sites": [["Pd", "1a", 0, 0, 0], ["Pd", "1b", 0, 0, 0.5], ["Pd", "4i", 0, 0.5, 0.2461], ["Pt", "1c", 0.5, 0.5, 0], ["Ag", "1d", 0.5, 0.5, 0.5]], "relaxed_in": "r²SCAN", "starting_structure": "a calculated one from the Alexandria database"}, "values": {"sites": {"Pd1": {"Vzz_1e21_V_per_m2": -0.93, "asymmetry": 0.0, "isotope": "105Pd", "quadrupole_coupling_size_MHz": 14.8, "highest_NQR_line_MHz": 4.44}, "Pd2": {"Vzz_1e21_V_per_m2": 2.16, "asymmetry": 0.0, "isotope": "105Pd", "quadrupole_coupling_size_MHz": 34.5, "highest_NQR_line_MHz": 10.3}, "Pd3": {"Vzz_1e21_V_per_m2": 0.31, "asymmetry": 0.04, "isotope": "105Pd", "quadrupole_coupling_size_MHz": 4.87, "highest_NQR_line_MHz": 1.46}, "Pt": {"Vzz_1e21_V_per_m2": 1.91, "asymmetry": 0.0, "Vzz_axis": "along c"}, "Ag": {"Vzz_1e21_V_per_m2": 1.13, "asymmetry": 0.0}}}, "ground_state": {"method": "r²SCAN", "program": "our DFT code", "energy_above_hull_meV_per_atom": 18, "magnetic_order": "ferromagnetic"}, "notes_on_the_results": {"notes": ["At Pt, a coarser mesh of k-points changes the gradient by 5%.", "By Löwdin's projections in our DFT code, Pt's d orbitals hold 8.96 electrons, and dxy + dx²−y² − (dxz + dyz)/2 − dz² is +0.04, with z along the axis of Vzz. These counts move charge from anions to cations, so they compare only between sites with like neighbours, and to about 0.03 electron. A positive imbalance makes Vzz more positive, but uneven p orbitals, which aren't counted, often outweigh it.", "The gradient at Pd1, Pd2, Pd3 and Pt is what is left of large parts that cancel. In our repeats of gradients over 0.3 × 10²¹ V/m² that passed our other checks, our DFT code's and VASP's sizes differed by over a quarter at 3 of 36 sites of Pd.", "At Pd1, Pd2, Pd3 and Ag, a coarser mesh of k-points may change the gradient by up to a quarter, or by 0.04 × 10²¹ V/m² where it is small.", "The remaining notes are on the crystal's structure and ground state.", "The crystal lies 18 meV per atom above another structure of this formula, one built by analogy with a form of Pd₆PtCu, in space group Fm-3m.", "DFT often gives a metal weak moments that the real one lacks, so this one's may not be real."]}, "run_times": {"this_property": ["Our DFT code, r²SCAN single point with electric field gradients (8 atoms, 3,150 k-points, spin-polarised): 1.7 min on 16 vCPUs (Intel Xeon).", "Our DFT code, r²SCAN single point with electric field gradients on a coarser k-mesh as a check (8 atoms, 1,536 k-points, spin-polarised): 87 s on 4 vCPUs (Intel Xeon).", "Our DFT code, r²SCAN single point (8 atoms, 810 k-points, spin-polarised): 1.7 min on 4 vCPUs (Intel Xeon).", "Together these used 40 vCPU-minutes."]}}